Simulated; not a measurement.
{"formula": "Cs2S2O7", "space_group": "C2/c", "property": "electric field gradients and quadrupole couplings", "method": {"name": "r²SCAN", "program": "dft", "known_error": "In our tests on 74 crystals, 83 quadrupole couplings of various elements lay typically 10% from the measured ones, and within 25% four times in five, though small ones can be far off."}, "notes": ["The gradients are for atoms at rest. Vzz is the tensor's principal value of largest size. A coupling is the size of eQVzz/h, for the isotope's tabulated quadrupole moment Q (Stone, IAEA, INDC(NDS)-0833, 2021). A site's number counts its element's sites in the structure's order.", "The remaining notes are on the crystal's structure and ground state.", "The gap in r²SCAN is typically 20 to 30% too narrow, by our tests."], "caution": "Some of these results are doubtful; see the notes after them.", "structure": {"cell": {"a": 13.516, "b": 7.917, "c": 7.995, "beta": 90.56}, "sites": [["Cs", "8f", 0.144, 0.1609, 0.3313], ["S", "8f", 0.0946, 0.312, 0.8397], ["O", "4e", 0, 0.5895, 0.25], ["O", "8f", 0.0538, 0.2093, 0.9726], ["O", "8f", 0.1401, 0.2118, 0.7088], ["O", "8f", 0.1539, 0.4537, 0.895]], "relaxed_in": "r²SCAN", "starting_structure": "a guess, made by putting other elements into another crystal's structure, and relaxing or resizing it with learned potentials"}, "values": {"sites": {"Cs": {"Vzz_1e21_V_per_m2": 7.02, "asymmetry": 0.68, "isotope": "133Cs", "quadrupole_coupling_size_MHz": 0.582, "highest_NQR_line_MHz": 0.119}, "S": {"Vzz_1e21_V_per_m2": 7.86, "asymmetry": 0.11, "isotope": "33S", "quadrupole_coupling_size_MHz": 13.2, "highest_NQR_line_MHz": 6.61}, "O1": {"Vzz_1e21_V_per_m2": 16.9, "asymmetry": 0.81, "Vzz_axis": "at 28° to its shortest bond (to S)", "isotope": "17O", "quadrupole_coupling_size_MHz": 10.5, "highest_NQR_line_MHz": 2.85}, "O2": {"Vzz_1e21_V_per_m2": 12.8, "asymmetry": 0.2, "Vzz_axis": "towards a neighbouring S", "isotope": "17O", "quadrupole_coupling_size_MHz": 7.95, "highest_NQR_line_MHz": 2.36}, "O3": {"Vzz_1e21_V_per_m2": 12.9, "asymmetry": 0.21, "Vzz_axis": "towards a neighbouring S", "isotope": "17O", "quadrupole_coupling_size_MHz": 7.98, "highest_NQR_line_MHz": 2.37}, "O4": {"Vzz_1e21_V_per_m2": 12.7, "asymmetry": 0.26, "Vzz_axis": "towards a neighbouring S", "isotope": "17O", "quadrupole_coupling_size_MHz": 7.86, "highest_NQR_line_MHz": 2.33}}}, "ground_state": {"method": "r²SCAN", "program": "dft", "energy_above_hull_meV_per_atom": 0, "magnetic_order": "none"}, "notes_on_the_results": {"notes": ["By Löwdin's projections, O1's p orbital along the axis of Vzz holds 1.36 electrons, and the two across it 1.78 each on average; O2's p orbital along the axis of Vzz holds 1.44 electrons, and the two across it 1.76 each on average; O3's p orbital along the axis of Vzz holds 1.44 electrons, and the two across it 1.75 each on average. These counts move charge from anions to cations, so they compare only between sites with like neighbours, and to about 0.03 electron. In our tests such counts followed large changes of a gradient, but not always those of about 10%.", "Where the asymmetry is near 1, Vzz's sign and axis say little."]}, "run_times": {"this_property": ["r²SCAN single point with electric field gradients (22 atoms, 90 k-points): 7 s on 16 vCPUs (AMD EPYC).", "r²SCAN single point (22 atoms, 90 k-points): 7 s on 16 vCPUs (AMD EPYC).", "Together these used 3.7 vCPU-minutes."]}}